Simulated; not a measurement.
{"formula": "Pr2NpO6", "space_group": "Pnnm", "property": "relaxed structure and formation energy", "method": {"name": "r²SCAN", "program": "Our DFT code, and our DFT code for spin–orbit coupling", "known_error": "On compounds of Pa to Cm in our tests, with or without rVV10, it missed over 50 measured formation enthalpies by 0.07 to 0.08 eV per atom and 147 volumes by 2.2% on average."}, "notes": ["A learned potential took the relaxation's first steps, and DFT finished it. No distortion of lower symmetry was looked for, except any that an order of spins or orbitals brings, so the crystal may be unstable against one.", "The values with spin–orbit coupling rest on a further run, with no atom moved and the spins started along c. All the others leave it out. With Pa to Cm we haven't tested the coupling's effect on the formation energy against measurement, and it can differ much between functionals and between programs.", "The hull is built from a list of measured and predicted phases of these elements, in the same method. Most of those were relaxed by a learned potential and then loosely by DFT, which in a few left the potential's cell as it was.", "A label such as O1 counts that element's sites, in the structure's order.", "The formation energy is relative to double hcp Pr, α-Np and O₂ molecules.", "Our list of phases has no other structure of this formula, so none was compared.", "Pr is calculated as trivalent, with its 4f electrons held in the core, so their moment and levels are left out. Its PAW file is pslibrary's, regenerated with an added f projector that was set by agreement with VASP.", "A partly filled 5f shell has several states in r²SCAN, and a calculation can end in one that is up to 0.1 eV per atom above the lowest, with another gap and another ranking of the magnetic orders.", "The moments on neptunium are the spins alone, without the orbital moment, which opposes the spin and is usually as large or larger. The real moments on neptunium, and their order, may be quite different, or they may vanish.", "Neptunium has no stable isotope, so this crystal is radioactive.", "With spin–orbit coupling a gap in r²SCAN is usually too narrow, so it needn't be nearer the real one than the gap without.", "r²SCAN can choose the wrong magnetic order, or give one to a crystal that really has none."], "caution": "Some of these results are doubtful; see the notes after them.", "structure": {"cell": {"a": 5.859, "b": 5.909, "c": 9.484}, "sites": [["Pr", "4e", 0, 0, 0.2099], ["Np", "2c", 0, 0.5, 0], ["O", "4g", 0.1642, 0.2044, 0], ["O", "8h", 0.1984, 0.6505, 0.1589]], "relaxed_in": "r²SCAN", "before_relaxation": {"source": "a calculated one from the Alexandria database", "space_group": "Pnnm", "cell": {"a": 5.856, "b": 5.937, "c": 9.543}, "sites": [["Pr", "4e", 0, 0, 0.2084], ["Np", "2c", 0, 0.5, 0], ["O", "4g", 0.1638, 0.2024, 0], ["O", "8h", 0.1993, 0.6502, 0.1592]]}}, "values": {"formation_energy_eV_per_atom": -3.389, "energy_above_hull_meV_per_atom": 15, "band_gap_eV": 2.06, "gap_is_direct": true, "least_direct_gap_eV": 2.06, "density_g_per_cm3": 6.22, "volume_Å3_per_atom": 18.24, "magnetic_order_without_4f_moments": "ferromagnetic", "kind_of_order_is_decided_in_this_method": false, "net_moment_without_4f_moments_μB_per_formula_unit": 1.0, "formation_energy_with_spin_orbit_eV_per_atom": -3.423, "band_gap_with_spin_orbit_eV": 1.83, "dimensions_of_bonding": 3, "is_polar": false, "nearest_neighbours_Å": {"Np–O": 1.99, "Pr–O": 2.34}, "neighbours": {"Pr": "6 O (2 at 2.34, 2 at 2.42 and 2 at 2.52 Å)", "Np": "6 O (2 at 1.99 and 4 at 2.10 Å) [NpO₆ octahedron, angles 84 to 96°]", "O1": "1 Np at 1.99 Å and 2 Pr at 2.52 Å", "O2": "1 Np at 2.10 Å and 2 Pr at 2.34 and 2.42 Å"}, "shortest_distances_of_other_pairs_Å": {"Pr–Np": 3.56, "Pr–Pr": 3.98}, "lowest_mixture_of_other_formulas": [{"formula": "Pr6NpO12", "space_group": "R-3", "share_of_atoms": 0.422, "formation_energy_eV_per_atom": -3.566, "structure_is_from": "Alexandria"}, {"formula": "PrNpO5", "space_group": "C2/c", "share_of_atoms": 0.311, "formation_energy_eV_per_atom": -3.063, "structure_is_by_analogy": true}, {"formula": "PrNpO4", "space_group": "R-3m", "share_of_atoms": 0.267, "formation_energy_eV_per_atom": -3.544, "structure_is_from": "OQMD"}], "energy_above_that_mixture_meV_per_atom": 15}, "notes_on_the_results": {"notes": ["Through its 6 O, Pr shares edges with 1 Pr and 2 Np, and corners with 4 Pr (Pr–O–Pr 126°) and 2 Np. Through its 6 O, Np shares edges with 4 Pr, and corners with 4 Pr.", "The relaxed crystal is itself among the listed phases, one from Alexandria.", "Formation energies here have false steps from one lanthanide to the next. In our tests against measurement, and relative to La₂O₃, the sesquioxides in plain r²SCAN are bound too weakly by 0.4 eV for each Pr, 0.25 for Nd and 0.1 for Sm, and too strongly for Tb to Tm. The steps are smaller in alloys. The energy above the hull mostly cancels these steps. These calculations overstate the lanthanides' contraction. In our r²SCAN tests against measured cells, insulators' volumes were typically 2% too large with Pr or Nd and 1 to 2% too small with Dy to Tm, against 0.5% too large with Y, La or Lu. Pr's filled 4f level can really lie above the anions' bands, and narrow the gap greatly. Pr₂O₃'s measured optical gap is 3.9 eV (quoted by Boust et al., arXiv:2110.00400), while in our test HSE06 gave 5.3 with Pr's 4f shell frozen.", "The magnetic order is undecided, since the lowest states are too close to rank with confidence.", "The band gap is direct, at Γ. Both edges of the gap belong to the majority spin. r²SCAN puts the filled 5f levels of neptunium too high and the empty ones too low, so the real gap may be much wider than r²SCAN's, as it was by 1.5 to 2 eV in our tests of three dioxides.", "The earlier builds can't add it with PAW files that hold 4f electrons in the core. The runs started from the ground state's moments, but not from its filling of the f orbitals, and may have ended in another. The two runs' gaps are 1.94 eV with the coupling and 2.17 eV without it, and the gap that is given adds that change to the ground state's own. The run with the coupling was started afresh, and also from the state without it. The starts ended within 0.1 meV per atom of each other, and the first is given."]}, "run_times": {"relaxation_and_ground_state": ["The learned potential PET-OMat, first guess at the structure, which DFT may not use (18 atoms): 9 s on 4 vCPUs (AMD EPYC).", "Our DFT code, r²SCAN single point, 7 runs (18 atoms): from 18 s (36 k-points, light settings) to 71 s (32 k-points, spin-polarised, light settings) on 4 vCPUs (Intel Xeon), summing to 5.5 min.", "Our DFT code, r²SCAN single point, 14 runs (spin-polarised): from 26 s (36 atoms, 16 k-points, light settings) to 2.5 min (36 atoms, 72 k-points) on 16 vCPUs, summing to 12 min.", "Our DFT code, r²SCAN relaxation (18 atoms, 36 k-points, spin-polarised, 8 steps): 63 s on 16 vCPUs (AMD EPYC).", "Our DFT code, r²SCAN single point with band energies, 2 runs (18 atoms, 144 k-points, spin-polarised): 45 s (bands at 14 k-points) and 71 s (bands at 66 k-points) on 16 vCPUs (Intel Xeon).", "Our DFT code, r²SCAN single point with band energies (18 atoms, 24 k-points, bands at 17 k-points, spin-polarised): 57 s on 16 vCPUs (Intel Xeon).", "Our DFT code, r²SCAN+SOC single point with band energies, 2 runs (18 atoms, 24 k-points, bands at 17 k-points, with a search for the band edges over many further k-points): 84 s and 96 s (after an SCF without the coupling) on 16 vCPUs (Intel Xeon).", "Together these used 5.3 vCPU-hours."]}}